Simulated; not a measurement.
{"formula": "Cu3Sn", "space_group": "P6_3/mmc", "property": "a calculation that gave no result", "of": {"calculation": "the Boltzmann equation for a metal", "settings": {"spin-orbit": true, "functional": "PBEsol"}}, "method": {"name": "An attempt at harmonic phonons and their coupling to the electrons by linear response in PBEsol, with spin–orbit coupling, and then at the Boltzmann equation", "program": "dft"}, "notes": ["The remaining notes are on the crystal's structure and ground state.", "r²SCAN puts grey tin, the reference for Sn, about 0.1 eV per atom too far below white tin, the metal (against the real difference in Mehl et al., arXiv:2010.07168). So a metal's formation energy can be about 0.1 eV too high for each Sn atom, as our fit to measured intermetallics also finds, with a wide scatter. That changes its energy above the hull only where elemental Sn is a competing phase."], "structure": {"cell": {"a": 5.512, "c": 4.27}, "sites": [["Cu", "6h", 0.8446, 0.6892, 0.25], ["Sn", "2c", "1/3", "2/3", 0.25]], "relaxed_in": "r²SCAN", "starting_structure": "a calculated one from the Materials Project"}, "ground_state": {"method": "r²SCAN", "program": "dft", "energy_above_hull_meV_per_atom": 26, "magnetic_order": "none"}, "notes_on_the_results": {"notes": ["It was stopped before it finished."]}, "run_times": {"this_calculation": ["PBEsol single point, 2 runs (8 atoms): 4 s (96 k-points) and 9 s (972 k-points) on 4 vCPUs (AMD EPYC).", "PBEsol relaxation (8 atoms, 441 k-points, 5 steps): 7 s on 4 vCPUs (AMD EPYC).", "PBEsol+SOC DFPT electron–phonon coupling with its ground state, Boltzmann resistivity and Eliashberg equations, unfinished (8 atoms, 9×9×9 k-mesh, 3×3×3 q-mesh): 20 h on 60 vCPUs (Intel Xeon).", "Together these used 1200 vCPU-hours."]}}